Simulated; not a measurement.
{"formula": "C10H8ClN3O2Zn", "space_group": "P-1", "property": "orbital make-up of the electronic states", "method": {"name": "r²SCAN+rVV10, with Löwdin's projections of the states", "program": "our DFT code", "known_error": "In our tests on 61 crystals, our DFT code and VASP agreed within 0.05 eV on a centre and 1 point on a share nine times in ten, but another choice of orbitals often changes a share by 10 to 60% of itself, and typically moves a centre by 0.1 eV, or by 0.3 for an early metal's d and 0.7 for a metal's p."}, "notes": ["Our DFT code projects the states on free atoms' orbitals, made orthogonal by Löwdin's method, and our own script averages over energy, so counts and shares are approximate.", "A shell's centre is the mean energy of the middle 80% of its filled states, over all its element's atoms, and its marks are the means around their 10% and 90% points. Its count includes its share of the bonds, so a formally empty shell has one too.", "What a shell has below the lowest energy that is counted, as in the 2s bands of N, O and F, is left out, so its count can be short.", "In our tests against measurement (in arXiv:1505.05245 and arXiv:2007.11150), r²SCAN put the d states of Zn and Cd 1.6 to 3.2 eV too high.", "Energies are from the valence-band top, and states are counted down to −12 eV, or −17 for Zn 3d. A shell may have gaps between its marks, so its centre is a mean and needn't be a level. Weight in a distant band can pull a mark far out, and the centre too.", "The shares of the highest filled and the lowest empty state are means over any states that are degenerate with them. Those within 0.3 eV can differ, since a flatter band nearby can outweigh that state.", "The rest of the states lies in shells that aren't named, such as most elements' outer s, or in no orbital, as between the atoms. Most metals' empty p shells aren't projected on, so their neighbours' counts and shares take in part of that weight.", "The remaining notes are on the crystal's structure and ground state.", "In a crystal of molecules, the gap in r²SCAN+rVV10 was typically 35 to 45% narrower than by G₀W₀ in our tests."], "structure": {"cell": {"a": 7.616, "b": 7.869, "c": 9.241, "alpha": 93.67, "beta": 107.18, "gamma": 100.36}, "sites": [["Zn", "2i", 0.1665, 0.0962, 0.1826], ["C", "2i", 0.1108, 0.7228, 0.9464], ["C", "2i", 0.1431, 0.295, 0.4815], ["C", "2i", 0.1665, 0.3216, 0.6366], ["C", "2i", 0.227, 0.1959, 0.727], ["C", "2i", 0.24, 0.0331, 0.5043], ["C", "2i", 0.2647, 0.0494, 0.6603], ["C", "2i", 0.2755, 0.885, 0.4238], ["C", "2i", 0.2862, 0.6987, 0.0687], ["C", "2i", 0.3335, 0.7329, 0.4708], ["C", "2i", 0.3387, 0.6426, 0.3394], ["O", "2i", 0.0228, 0.6038, 0.8441], ["O", "2i", 0.0727, 0.8759, 0.9568], ["N", "2i", 0.1791, 0.1544, 0.4161], ["N", "2i", 0.2477, 0.8859, 0.2738], ["N", "2i", 0.2855, 0.7376, 0.224], ["H", "2i", 0.0927, 0.3862, 0.4044], ["H", "2i", 0.135, 0.4365, 0.6861], ["H", "2i", 0.2449, 0.2119, 0.8484], ["H", "2i", 0.3024, 0.5646, 0.0557], ["H", "2i", 0.3132, 0.9487, 0.727], ["H", "2i", 0.3694, 0.6955, 0.5844], ["H", "2i", 0.3738, 0.5187, 0.317], ["H", "2i", 0.4068, 0.7845, 0.0521], ["Cl", "2i", 0.413, 0.2654, 0.1413]], "relaxed_in": "r²SCAN+rVV10", "starting_structure": "a measured one from the Crystallography Open Database"}, "values": {"filled_shells": {"Zn 3d": {"electrons_per_atom": 10.0, "centre_eV": -4.82, "lower_mark_eV": -5.7, "upper_mark_eV": -3.1}, "C 2p": {"electrons_per_atom": 2.7, "centre_eV": -5.1, "lower_mark_eV": -9.7, "upper_mark_eV": -1.2}, "O 2p": {"electrons_per_atom": 4.8, "centre_eV": -3.23, "lower_mark_eV": -7.2, "upper_mark_eV": -0.6}, "N 2p": {"electrons_per_atom": 3.3, "centre_eV": -4.94, "lower_mark_eV": -9.9, "upper_mark_eV": -1.0}, "H 1s": {"electrons_per_atom": 0.7, "centre_eV": -5.9, "lower_mark_eV": -9.7, "upper_mark_eV": -3.3}, "Cl 3p": {"electrons_per_atom": 5.7, "centre_eV": -1.4, "lower_mark_eV": -3.5, "upper_mark_eV": -0.9}}, "shares_within_0.3_eV_of_the_valence_band_top_percent": {"C 2p": 49, "O 2p": 25, "N 2p": 18, "Cl 3p": 3, "H 1s": 2, "the rest": 2}, "shares_within_0.3_eV_of_the_conduction_band_bottom_percent": {"C 2p": 56, "N 2p": 36, "H 1s": 1, "the rest": 5}, "shares_of_the_highest_filled_state_percent": {"C 2p": 61, "N 2p": 18, "O 2p": 17, "H 1s": 2, "the rest": 2}, "shares_of_the_lowest_empty_state_percent": {"C 2p": 55, "N 2p": 37, "H 1s": 1, "the rest": 6}}, "ground_state": {"method": "r²SCAN+rVV10", "program": "our DFT code", "energy_above_hull_meV_per_atom": 219, "magnetic_order": "none"}, "notes_on_the_results": {"notes": ["The remaining notes are on the crystal's structure and ground state.", "Its volume ends 6% smaller than in the measured structure from which it began. The calculation leaves out thermal and zero-point expansion."]}, "run_times": {"this_property": ["Our DFT code, r²SCAN+rVV10 single point with density of states (50 atoms, 48 k-points, 448-point k-mesh for the density of states): 3.1 min on 16 vCPUs (Intel Xeon)."]}}